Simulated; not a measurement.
{"formula": "BaAlRuO6", "space_group": "P312", "property": "electric field gradients and quadrupole couplings", "method": {"name": "r²SCAN", "program": "dft", "known_error": "In our tests on 74 crystals, none a known magnet or with a U, 83 quadrupole couplings lay typically 10% from the measured ones, but small ones can be far off, and in four salts with nearly degenerate d orbitals Fe's Mössbauer splittings were mostly 1.6 to 3 times too large."}, "notes": ["The gradients are for atoms at rest. Vzz is the tensor's principal value of largest size. A coupling is the size of eQVzz/h, for the isotope's tabulated quadrupole moment Q (Stone, IAEA, INDC(NDS)-0833, 2021).", "The gradients are those of the magnetic state, whose order, uneven filling of the orbitals or slight distortion can give a site a gradient or an asymmetry that the structure's symmetry forbids. Where it makes a site's atoms differ, the largest is given. An NQR line leaves out the hyperfine field of that order, which would split it.", "The remaining notes are on the crystal's structure and ground state.", "r²SCAN can choose the wrong magnetic order, or give one to a crystal that really has none."], "caution": "The crystal's structure or ground state is in some doubt; see the notes after the results.", "structure": {"cell": {"a": 5.073, "c": 5.644}, "sites": [["Ba", "1a", 0, 0, 0], ["Al", "1d", "1/3", "2/3", 0.5], ["Ru", "1f", "2/3", "1/3", 0.5], ["O", "6l", 0.411, 0.0017, 0.6932]], "relaxed_in": "r²SCAN", "starting_structure": "a calculated one from the Alexandria database"}, "values": {"sites": {"Ba": {"Vzz_1e21_V_per_m2": -1.71, "asymmetry": 0.06, "isotope": "137Ba", "quadrupole_coupling_size_MHz": 9.79, "highest_NQR_line_MHz": 4.9}, "Al": {"Vzz_1e21_V_per_m2": -0.38, "asymmetry": 0.1, "Vzz_axis": "along c", "isotope": "27Al", "quadrupole_coupling_size_MHz": 1.33, "highest_NQR_line_MHz": 0.399}, "Ru": {"Vzz_1e21_V_per_m2": -20.9, "asymmetry": 0.03, "isotope": "101Ru", "quadrupole_coupling_size_MHz": 233, "highest_NQR_line_MHz": 69.8}, "O": {"Vzz_1e21_V_per_m2": 8.79, "asymmetry": 0.71, "isotope": "17O", "quadrupole_coupling_size_MHz": 5.44, "highest_NQR_line_MHz": 1.51}}}, "ground_state": {"method": "r²SCAN", "program": "dft", "energy_above_hull_meV_per_atom": 95, "magnetic_order": "antiferromagnetic"}, "notes_on_the_results": {"notes": ["By Löwdin's projections, Al's p orbital along the axis of Vzz holds 0.43 electrons, and the two across it 0.43 each on average. These counts move charge from anions to cations, so they compare only between sites with like neighbours, and to about 0.03 electron. In our tests an imbalance of under 0.2 electron followed the gradient poorly.", "The remaining notes are on the crystal's structure and ground state.", "Without a U, the gap in r²SCAN of a compound with moments on an open d shell can be several times too narrow.", "The ground state leaves out spin–orbit coupling, which is strong on Ru, and can change or remove the moments, and with them the order and any gap."]}, "run_times": {"this_property": ["r²SCAN single point with electric field gradients (18 atoms, 256 k-points, spin-polarised): 36 s on 16 vCPUs (AMD EPYC).", "r²SCAN single point (18 atoms, 256 k-points, spin-polarised): 44 s on 16 vCPUs (AMD EPYC).", "Together these used 21 vCPU-minutes."]}}